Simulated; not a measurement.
{"material": "amorphous SiO₂/largely crystalline HfO₂ with an oxide layer of 50% Mg and 50% Sc, at 10.9×10¹⁴ cations/cm²", "family": "thinner and thicker dipole layers between amorphous silica and largely crystalline hafnia", "design": {"dopant": "Sc", "codopant": "Mg", "share": 50, "cations": 12}, "added_cations_1e14_per_cm2": {"Mg": 5.44, "Sc": 5.44}, "method": "Learned potentials made this structure. NEP89 quenched the two films, and PET-MAD relaxed them, and then, with every mass set to 25 u, melted the middle of the stack at 5000 K, held it at 3200 K for 4.5 ps, cooled it to 1400 K in 9 ps and then to 100 K, and relaxed it. r²SCAN at 500 eV (PAW, Γ point, dipole correction) then relaxed it for up to 12 steps, towards 0.12 eV/Å. Atoms tagged 0 stayed where the potentials put them, and those tagged 2 moved as one body. The undoped stacks' and crystalline oxides' values were calculated beforehand in the DFT code, with the same PAW files. A threshold shift is the vacuum step of a blank, which is the same stack with a layer of HfO₂, less this stack's. The blank's layer has as many cations as this one. What HSE06 adds to the blank is taken from a blank with eight. No cell was tested for whether bonds still join the silica to the hafnia.", "check_against_measurements": "At this dose the method failed its check. With La, Al and Y, mean shifts from the blank were 0.37 V off, where predicting no shift gives 0.29, though the three came out in the measured order. From the stack with no layer, which wasn't the check's zero, they were 0.20 V off. The measured values were interpolated or scaled from other doses, and the other elements and quantities are unchecked at this one. Measured with Mg alone, in other stacks: −0.2 V (Ritzenthaler et al., ICICDT 2015) and −0.5 V (Sato et al., VLSI Symposium 2008), both at unknown doses. Measured with Sc alone, in other stacks: −0.05 V for a whole film of its oxide, with fixed charge taken out (Adachi et al., ECS Transactions 11(4), 157, 2007).", "limits": "There is no silicon channel, gate metal or fixed charge, and the layer was put at the interface by hand. The potentials have no explicit long-range electrostatics. PET-MAD's energies favour large dipoles more than r²SCAN's do, so it probably exaggerates differences between layers. The slab's free faces can set its gap. The melt's height is fixed by an assumed volume for each oxide, which the added thickness mostly repeats.", "note": "This is one small glass. Its step scatters from glass to glass by 0.6 to 1.2 V, depending on the layer, so only the mean of many is a prediction. A state's shares are as the DFT code divides it among the atoms, and another division would give other shares.", "zero_of_the_shifts": "The blank only adds HfO₂ to HfO₂, which should shift nothing, yet its vacuum step lies 0.41 ± 0.05 V from that of the stack with no layer, for an unknown cause. So the zero of these shifts is unsure by about that much, and those from the blank were mostly more negative than the measured ones.", "threshold_shift_of_all_cells_V": {"mean": -0.558, "standard_error": 0.078, "cells": 127, "mean_from_the_stack_with_no_layer": -0.146}, "r2SCAN": {"vacuum_step_hafnia_less_silica_eV": -0.703, "slab_gap_eV": 4.562, "highest_filled_state_shares": {"O": 0.96, "Si": 0.0, "Hf": 0.04, "Mg": 0.0, "Sc": 0.0}, "lowest_empty_state_shares": {"O": 0.4, "Si": 0.0, "Hf": 0.52, "Mg": 0.0, "Sc": 0.08}, "threshold_shift_V": -0.366, "largest_force_left_eV_per_angstrom": 0.058, "dopants": {"Mg": {"effective_coordination_number": 4.26, "oxygen_bond_angstrom": 2.052, "share_of_its_oxygens_on_Si": 0.45, "share_of_its_oxygens_on_Hf": 0.59}, "Sc": {"effective_coordination_number": 5.67, "oxygen_bond_angstrom": 2.114, "share_of_its_oxygens_on_Si": 0.22, "share_of_its_oxygens_on_Hf": 0.78}}, "Si_O_Si_bridges": 42, "oxygens_on_one_Si": 12, "O_O_bonds": 0}, "HSE06_on_that_structure": {"vacuum_step_hafnia_less_silica_eV": -0.764, "slab_gap_eV": 5.622}, "structure_from_the_learned_potentials": {"cell_angstrom": [10.5, 10.5, 29.0], "elements": "O O Si O Si O Si O O O O Si O Si O O Si O O O O O O Si O O O O Si O O O Si Si Si O O Si O O Si O Si O O Si Si O O Si O Si Si O Si Si O O O O O O O O O O O Si O O Si Si O O Hf Hf O O O Hf Hf O O O O Hf Hf O Hf O Hf Hf O O O O O O O Hf Hf O O O O O O O O O Hf Hf O O O Hf Hf O O Hf O Hf O O O O Hf O Hf Hf O Hf Hf O O O O O Hf O Hf O O O O O O Mg Mg O O O Sc O O O Mg Mg Sc O Sc Sc Sc O O Mg Sc O Mg O O", "tags": "000011001110110101010000001100001000010110110011101011110100011001001010111221221112122122212111212211112111122112121222212221112221122212121221111111111111111111111111111", "positions_angstrom": [[2.664, 7.051, 7.327], [5.564, 3.476, 7.799], [6.219, 0.589, 6.829], [2.446, 10.055, 8.739], [4.226, 4.253, 11.619], [2.469, 0.992, 14.67], [6.163, 3.412, 6.298], [1.375, 8.033, 5.294], [2.41, 3.691, 14.554], [6.667, 6.6, 9.874], [8.222, 9.765, 10.061], [8.824, 4.387, 7.116], [4.936, 5.72, 11.669], [5.096, 9.962, 11.594], [7.292, 1.156, 7.941], [0.821, 5.574, 10.248], [5.41, 6.345, 5.805], [4.044, 7.118, 9.663], [6.736, 7.254, 5.495], [0.135, 0.136, 9.684], [0.376, 8.959, 7.546], [8.032, 5.595, 7.796], [9.531, 3.603, 8.356], [0.558, 3.048, 8.378], [3.46, 4.846, 8.377], [6.916, 9.828, 6.094], [4.691, 3.317, 12.856], [5.819, 0.303, 10.295], [0.179, 8.973, 5.948], [4.008, 6.889, 5.111], [3.392, 2.081, 8.399], [5.607, 4.732, 5.481], [1.098, 4.191, 11.075], [7.649, 8.38, 6.286], [3.836, 6.4, 8.254], [9.908, 4.815, 5.976], [5.872, 1.86, 5.832], [9.408, 0.233, 10.736], [5.21, 6.528, 7.403], [1.068, 8.284, 10.083], [5.678, 3.445, 14.241], [7.77, 8.082, 7.897], [5.314, 6.962, 10.685], [9.23, 7.0, 9.807], [9.162, 8.438, 5.649], [3.307, 0.58, 7.776], [7.919, 6.813, 8.875], [1.066, 8.932, 14.098], [5.532, 1.926, 14.783], [0.934, 4.253, 5.87], [2.601, 4.436, 11.728], [4.21, 3.451, 8.662], [7.294, 0.6, 9.609], [3.479, 10.182, 11.853], [0.967, 9.48, 8.945], [1.825, 2.342, 15.251], [0.987, 2.714, 5.249], [4.587, 3.478, 10.245], [1.383, 4.032, 7.4], [1.86, 5.415, 5.237], [4.829, 0.07, 7.525], [1.092, 3.043, 9.91], [8.401, 1.547, 10.472], [2.594, 0.757, 6.321], [7.766, 3.491, 6.317], [4.98, 4.454, 15.313], [0.278, 0.039, 5.441], [2.464, 6.873, 5.707], [5.446, 8.371, 11.427], [0.528, 1.597, 7.63], [0.135, 6.988, 10.591], [1.073, 1.298, 6.1], [2.088, 2.888, 16.809], [2.051, 5.337, 18.004], [8.695, 5.215, 19.803], [2.467, 8.721, 23.469], [0.997, 8.724, 22.075], [2.401, 3.329, 19.668], [8.967, 8.732, 21.868], [2.469, 1.719, 23.468], [8.727, 8.845, 19.863], [10.079, 0.019, 20.23], [7.264, 5.136, 18.214], [1.321, 10.472, 23.889], [4.956, 8.781, 18.079], [2.468, 5.217, 23.466], [10.385, 3.47, 22.353], [4.879, 3.543, 20.23], [7.722, 5.223, 23.453], [3.766, 6.97, 23.838], [5.131, 6.972, 22.363], [3.57, 1.633, 19.773], [3.765, 10.47, 23.844], [2.121, 8.411, 17.728], [7.513, 7.044, 16.528], [4.914, 1.744, 18.256], [8.968, 1.722, 21.871], [2.383, 0.102, 19.257], [1.0, 5.22, 22.07], [5.129, 10.471, 22.365], [3.45, 5.261, 19.671], [7.61, 6.992, 19.917], [4.814, 10.419, 20.178], [10.133, 6.931, 20.224], [3.714, 8.725, 21.883], [9.972, 5.286, 18.157], [9.996, 8.702, 18.346], [7.559, 0.124, 19.878], [0.241, 2.192, 14.91], [6.243, 8.723, 22.069], [5.132, 3.471, 22.362], [3.216, 4.738, 16.211], [10.124, 3.542, 20.203], [6.245, 1.72, 22.076], [10.161, 1.835, 18.194], [10.386, 6.972, 22.351], [3.474, 8.766, 19.442], [9.018, 6.975, 23.821], [6.575, 10.47, 23.887], [7.72, 8.723, 23.454], [8.971, 5.224, 21.868], [6.345, 7.064, 18.324], [1.321, 3.472, 23.889], [9.016, 10.474, 23.831], [3.717, 1.718, 21.882], [2.326, 7.042, 19.879], [6.256, 0.065, 18.296], [8.564, 1.333, 14.362], [7.723, 1.72, 23.459], [10.383, 10.474, 22.356], [3.765, 3.467, 23.838], [10.249, 0.13, 14.338], [8.838, 1.792, 19.787], [6.245, 5.223, 22.068], [6.576, 3.475, 23.884], [1.324, 6.969, 23.884], [4.872, 6.863, 19.964], [9.016, 3.473, 23.824], [0.783, 7.019, 18.48], [3.717, 5.218, 21.882], [6.126, 3.483, 18.635], [0.999, 1.723, 22.074], [6.577, 6.974, 23.882], [7.417, 8.802, 18.287], [10.177, 10.473, 12.156], [4.616, 4.951, 17.986], [5.72, 10.496, 12.981], [6.835, 0.446, 14.505], [1.616, 9.281, 12.123], [7.47, 1.951, 18.124], [7.143, 3.89, 13.746], [7.569, 3.481, 20.104], [9.992, 7.488, 14.083], [0.166, 7.248, 12.177], [10.138, 10.44, 16.353], [8.843, 9.055, 14.465], [0.601, 10.416, 18.31], [1.248, 5.034, 13.786], [8.689, 8.808, 16.564], [0.185, 3.961, 12.371], [9.039, 3.468, 14.02], [0.838, 3.562, 18.446], [8.8, 1.667, 16.521], [9.809, 5.435, 14.457], [8.677, 3.592, 16.051], [4.109, 1.086, 13.582], [8.888, 5.563, 16.376], [10.326, 7.331, 16.214], [1.762, 8.023, 15.795], [2.355, 6.213, 15.218], [7.235, 0.02, 16.453]]}, "structure_after_r2SCAN": {"cell_angstrom": [10.5, 10.5, 29.0], "elements": "O O Si O Si O Si O O O O Si O Si O O Si O O O O O O Si O O O O Si O O O Si Si Si O O Si O O Si O Si O O Si Si O O Si O Si Si O Si Si O O O O O O O O O O O Si O O Si Si O O Hf Hf O O O Hf Hf O O O O Hf Hf O Hf O Hf Hf O O O O O O O Hf Hf O O O O O O O O O Hf Hf O O O Hf Hf O O Hf O Hf O O O O Hf O Hf Hf O Hf Hf O O O O O Hf O Hf O O O O O O Mg Mg O O O Sc O O O Mg Mg Sc O Sc Sc Sc O O Mg Sc O Mg O O", "tags": "000011001110110101010000001100001000010110110011101011110100011001001010111221221112122122212111212211112111122112121222212221112221122212121221111111111111111111111111111", "positions_angstrom": [[2.664, 7.051, 7.327], [5.564, 3.476, 7.799], [6.219, 0.589, 6.829], [2.446, 10.055, 8.739], [4.204, 4.342, 11.539], [2.372, 1.441, 14.32], [6.163, 3.412, 6.298], [1.375, 8.033, 5.294], [2.285, 4.188, 14.265], [6.661, 6.635, 9.865], [8.196, 9.841, 10.057], [8.824, 4.387, 7.116], [4.94, 5.79, 11.653], [5.06, 10.055, 11.491], [7.292, 1.156, 7.941], [0.844, 5.638, 10.013], [5.41, 6.345, 5.805], [4.035, 7.148, 9.648], [6.736, 7.254, 5.495], [0.084, 0.195, 9.554], [0.376, 8.959, 7.546], [8.032, 5.595, 7.796], [9.531, 3.603, 8.356], [0.558, 3.048, 8.378], [3.46, 4.846, 8.377], [6.916, 9.828, 6.094], [4.58, 3.39, 12.788], [5.793, 0.388, 10.208], [0.179, 8.973, 5.948], [4.008, 6.889, 5.111], [3.392, 2.081, 8.399], [5.607, 4.732, 5.481], [1.104, 4.301, 10.931], [7.649, 8.38, 6.286], [3.836, 6.4, 8.254], [9.908, 4.815, 5.976], [5.872, 1.86, 5.832], [9.392, 0.351, 10.625], [5.21, 6.528, 7.403], [1.034, 8.372, 10.078], [5.698, 3.635, 14.061], [7.77, 8.082, 7.897], [5.313, 7.029, 10.667], [9.216, 7.041, 9.849], [9.162, 8.438, 5.649], [3.307, 0.58, 7.776], [7.926, 6.818, 8.881], [1.064, 9.288, 13.838], [5.656, 2.122, 14.618], [0.934, 4.253, 5.87], [2.6, 4.58, 11.527], [4.21, 3.451, 8.662], [7.274, 0.662, 9.577], [3.459, 10.297, 11.656], [0.952, 9.525, 8.913], [1.781, 2.809, 14.958], [0.987, 2.714, 5.249], [4.63, 3.505, 10.224], [1.383, 4.032, 7.4], [1.86, 5.415, 5.237], [4.829, 0.07, 7.525], [1.102, 3.042, 9.895], [8.378, 1.649, 10.377], [2.594, 0.757, 6.321], [7.766, 3.491, 6.317], [4.994, 4.645, 15.125], [0.278, 0.039, 5.441], [2.464, 6.873, 5.707], [5.439, 8.46, 11.37], [0.528, 1.597, 7.63], [0.181, 7.012, 10.531], [1.073, 1.298, 6.1], [2.143, 3.291, 16.505], [2.015, 5.773, 17.607], [8.653, 5.648, 19.407], [2.422, 9.184, 23.061], [0.952, 9.187, 21.667], [2.368, 3.806, 19.299], [8.922, 9.195, 21.46], [2.424, 2.182, 23.06], [8.643, 9.27, 19.478], [10.026, 0.468, 19.822], [7.252, 5.564, 17.792], [1.276, 10.935, 23.482], [4.872, 9.222, 17.664], [2.423, 5.68, 23.058], [10.34, 3.933, 21.945], [4.849, 4.014, 19.811], [7.676, 5.685, 23.045], [3.721, 7.432, 23.431], [5.086, 7.434, 21.955], [3.528, 2.099, 19.365], [3.72, 10.933, 23.436], [2.054, 8.886, 17.382], [7.474, 7.491, 16.157], [4.866, 2.205, 17.856], [8.923, 2.184, 21.463], [2.343, 0.572, 18.881], [0.955, 5.682, 21.662], [5.084, 10.934, 21.958], [3.407, 5.735, 19.297], [7.548, 7.394, 19.527], [4.784, 10.881, 19.764], [10.081, 7.363, 19.821], [3.668, 9.188, 21.475], [9.942, 5.698, 17.77], [9.917, 9.121, 17.978], [7.51, 0.57, 19.499], [0.185, 2.631, 14.73], [6.198, 9.185, 21.662], [5.087, 3.933, 21.955], [3.203, 5.188, 15.889], [10.082, 3.985, 19.807], [6.2, 2.182, 21.668], [10.121, 2.287, 17.808], [10.341, 7.434, 21.944], [3.428, 9.22, 19.055], [8.973, 7.437, 23.413], [6.53, 10.932, 23.48], [7.675, 9.185, 23.047], [8.926, 5.686, 21.46], [6.259, 7.468, 17.954], [1.276, 3.934, 23.482], [8.971, 10.937, 23.423], [3.672, 2.181, 21.474], [2.273, 7.485, 19.488], [6.205, 0.504, 17.935], [8.616, 1.702, 13.992], [7.678, 2.183, 23.051], [10.338, 10.937, 21.948], [3.72, 3.93, 23.431], [10.341, 0.563, 14.094], [8.79, 2.231, 19.391], [6.2, 5.685, 21.661], [6.531, 3.938, 23.476], [1.278, 7.431, 23.476], [4.822, 7.363, 19.614], [8.971, 3.936, 23.416], [0.722, 7.453, 18.086], [3.672, 5.68, 21.474], [6.094, 3.927, 18.222], [0.954, 2.185, 21.666], [6.532, 7.436, 23.474], [7.306, 9.217, 17.951], [10.238, 10.668, 11.985], [4.616, 5.539, 17.621], [5.661, 10.639, 12.86], [6.976, 0.654, 14.178], [1.664, 9.529, 11.946], [7.414, 2.376, 17.748], [7.056, 4.144, 13.379], [7.517, 3.926, 19.699], [9.95, 7.885, 13.873], [0.369, 7.151, 12.131], [10.145, 10.831, 16.051], [8.82, 9.482, 14.163], [0.56, 10.845, 17.957], [1.133, 5.561, 13.469], [8.633, 9.229, 16.252], [0.13, 4.195, 12.188], [8.982, 3.845, 13.693], [0.8, 3.999, 18.08], [8.768, 2.075, 16.169], [9.679, 5.827, 14.184], [8.522, 3.977, 15.691], [4.156, 1.371, 13.451], [8.767, 5.931, 16.056], [10.341, 7.729, 15.891], [1.805, 8.44, 15.475], [2.427, 6.679, 14.872], [7.307, 0.4, 16.139]]}, "run_times": ["melt and quench of 2 cells with the learned potential PET-MAD, 64 runs (171 atoms): 2,186 to 6,576 s each on 4 vCPUs (AMD EPYC, Intel Xeon).", "r²SCAN relaxation, 127 runs (171 atoms): 106 to 808 s each on 16 vCPUs (AMD EPYC, Intel Xeon).", "HSE06 single point, 4 runs (171 atoms): 643 to 748 s each on 16 vCPUs (AMD EPYC)."]}